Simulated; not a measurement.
{"formula": "CaCd2Cl6", "space_group": "R3", "property": "orbital make-up of the electronic states", "method": {"name": "r²SCAN+rVV10, with Löwdin's projections of the states", "program": "our DFT code", "known_error": "In our tests on 61 crystals, our DFT code and VASP agreed within 0.05 eV on a centre and 1 point on a share nine times in ten, but another choice of orbitals often changes a share by 10 to 60% of itself, and typically moves a centre by 0.1 eV, or by 0.3 for an early metal's d and 0.7 for a metal's p."}, "notes": ["Our DFT code projects the states on free atoms' orbitals, made orthogonal by Löwdin's method, and our own script averages over energy, so counts and shares are approximate.", "A shell's centre is the mean energy of the middle 80% of its filled states, over all its element's atoms, and its marks are the means around their 10% and 90% points. Its count includes its share of the bonds, so a formally empty shell has one too.", "In our tests against measurement (in arXiv:1505.05245 and arXiv:2007.11150), r²SCAN put the d states of Zn and Cd 1.6 to 3.2 eV too high.", "Energies are from the valence-band top, and states are counted down to −17 eV. A shell may have gaps between its marks, so its centre is a mean and needn't be a level. Weight in a distant band can pull a mark far out, and the centre too.", "The shares of the highest filled and the lowest empty state are means over any states that are degenerate with them. Those within 0.3 eV can differ, since a flatter band nearby can outweigh that state.", "The empty d shell of Ca is projected on for the shares, and not for the counts.", "The d shell of Ca is wide enough to take in part of the neighbours' states, so its weight in the filled states can be too high.", "The remaining notes are on the crystal's structure and ground state.", "The gap of a halide in r²SCAN+rVV10 is typically 25 to 35% too narrow, by our tests."], "caution": "Some of these results are doubtful; see the notes after them.", "structure": {"cell": {"a": 6.656, "c": 18.138}, "sites": [["Ca", "3a", 0, 0, 0], ["Cd", "3a", 0, 0, 0.3113], ["Cd", "3a", 0, 0, 0.5012], ["Cl", "9b", 0.0051, 0.326, 0.9043], ["Cl", "9b", 0.0222, 0.6575, 0.0724]], "relaxed_in": "r²SCAN+rVV10", "starting_structure": "a calculated one from the Alexandria database"}, "values": {"filled_shells": {"Cd 4d": {"electrons_per_atom": 10.0, "centre_eV": -6.38, "lower_mark_eV": -6.6, "upper_mark_eV": -5.8}, "Cl 3p": {"electrons_per_atom": 5.7, "centre_eV": -1.19, "lower_mark_eV": -2.9, "upper_mark_eV": -0.2}}, "shares_within_0.3_eV_of_the_valence_band_top_percent": {"Cl 3p": 95, "Cd 4d": 4, "Ca 3d": 1, "the rest": 1}, "shares_within_0.3_eV_of_the_conduction_band_bottom_percent": {"Cl 3p": 15, "the rest": 84}, "shares_of_the_highest_filled_state_percent": {"Cl 3p": 94, "Cd 4d": 5}, "shares_of_the_lowest_empty_state_percent": {"Cl 3p": 12, "the rest": 88}}, "ground_state": {"method": "r²SCAN+rVV10", "program": "our DFT code", "energy_above_hull_meV_per_atom": 43, "magnetic_order": "none"}, "notes_on_the_results": {"notes": ["The rest of the states lies in shells that aren't named, such as most elements' outer s, or in no orbital, as between the atoms. At the conduction-band bottom it is so large that the named shells are a poor description. Most metals' empty p shells aren't projected on, so their neighbours' counts and shares take in part of that weight."]}, "run_times": {"this_property": ["Our DFT code, r²SCAN+rVV10 single point with density of states, 2 runs (9 atoms, 5×5×5 k-mesh, 10×10×10 k-mesh for the density of states): 36 to 37 s each on 16 vCPUs (Intel Xeon).", "Of these, the runs added for the analysis of the shells (methods run: r²SCAN+rVV10) used 9.6 vCPU-minutes.", "Of these, the runs added for the analysis of the band edges (methods run: r²SCAN+rVV10) used 9.9 vCPU-minutes.", "A calculation may also rest on runs that weren't added for it."]}}